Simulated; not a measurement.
{"formula": "TiNb5", "space_group": "C2/m", "property": "plasma frequency and Fermi velocity", "method": {"name": "r²SCAN", "program": "The DFT code and BoltzTraP2 26.3.1", "known_error": "In our tests on 28 metals, its plasma frequencies missed the measured ones by 13% in the median and were mostly too high, most of all in the magnets Fe and FeSn, at 1.7 and 2.6 times the measured."}, "notes": ["BoltzTraP2 interpolated the bands from 10518 irreducible k-points. The sums over the Fermi surface are at 300 K, without spin–orbit coupling. The plasma frequency is Drude's, unscreened. All electrons are taken to have one mean free path λ, which isn't calculated. Correlations that make electrons heavier are left out."], "structure": {"cell": {"a": 9.868, "b": 4.631, "c": 5.791, "beta": 125.93}, "sites": [["Ti", "2a", 0, 0, 0], ["Nb", "2c", 0, 0, 0.5], ["Nb", "4i", 0.3282, 0, 0.003], ["Nb", "4i", 0.3374, 0, 0.5151]], "relaxed_in": "r²SCAN", "starting_structure": "a calculated one from the Alexandria database"}, "values": {"plasma_frequency_eV": 5.26, "rms_fermi_velocity_1e5_m_per_s": 3.43, "resistivity_times_mean_free_path_1e-16_ohm_m2": 6.73, "lowest_plasma_frequency_eV": 4.81, "highest_plasma_frequency_eV": 5.73, "resistivity_times_mean_free_path_along_best_axis_1e-16_ohm_m2": 5.86, "resistivity_times_mean_free_path_along_worst_axis_1e-16_ohm_m2": 7.66}, "ground_state": {"method": "r²SCAN", "program": "dft", "energy_above_hull_meV_per_atom": 15, "magnetic_order": "none"}, "notes_on_the_results": {"notes": ["The plasma frequency is 5.73 eV along c, 5.21 normal to the bc plane and 4.81 along b, with a root mean square of 5.26. On their own k-mesh, these sums have 1.61 states per eV and atom at the Fermi level.", "The resistivity times λ is 5.86 × 10⁻¹⁶ Ω m² at 2° from c, 6.93 at 2° from the normal to the bc plane and 7.66 along b, with a harmonic mean of 6.73."]}, "run_times": {"this_property": ["r²SCAN single point with band energies (6 atoms, 480 k-points, bands at 182 k-points): 20 s on 4 vCPUs (AMD EPYC).", "r²SCAN single point with band energies, 14 runs (6 atoms, 480 k-points): from 7 s (bands at 320 k-points) to 24 s (bands at 1,961 k-points) on 16 vCPUs (AMD EPYC), summing to 3.8 min.", "BoltzTraP2, band interpolation and Boltzmann transport, 3 runs (6 atoms): from 7 s (7 bands, 182 irreducible k-points) to 12 s (8 bands, 1,356 irreducible k-points) on 4 vCPUs (AMD EPYC), summing to 27 s.", "BoltzTraP2, band interpolation and Boltzmann transport, 2 runs (6 atoms, 8 bands): 51 s (3,922 irreducible k-points) and 5.7 min (10,518 irreducible k-points) on 32 vCPUs (AMD EPYC).", "Together these used 4.6 vCPU-hours."]}}